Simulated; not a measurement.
{"formula": "Y2Pt3Al4Si", "space_group": "P-4m2", "property": "orbital make-up of the electronic states", "method": {"name": "r²SCAN, with Löwdin's projections of the states", "program": "our DFT code", "known_error": "In our tests on 61 crystals, our DFT code and VASP agreed within 0.05 eV on a centre and 1 point on a share nine times in ten, but another choice of orbitals often changes a share by 10 to 60% of itself, and typically moves a centre by 0.1 eV, or by 0.3 for an early metal's d and 0.7 for a metal's p."}, "notes": ["Our DFT code projects the states on free atoms' orbitals, made orthogonal by Löwdin's method, and our own script averages over energy, so counts and shares are approximate.", "A shell's centre is the mean energy of the middle 80% of its filled states, over all its element's atoms, and its marks are the means around their 10% and 90% points. Its count includes its share of the bonds, so a formally empty shell has one too.", "Energies are from the Fermi level, and states are counted down to −12 eV, or −17 for Y 4d, Al 3p and Si 3p. A shell may have gaps between its marks, so its centre is a mean and needn't be a level. Weight in a distant band can pull a mark far out, and the centre too.", "Densities of states are of both spins, and are converged to about 5%, except beside narrow peaks and in dips. Those at the Fermi level are averaged over about 0.1 eV, so beside a steep edge they take in its tail.", "The rest of the states lies in shells that aren't named, such as most elements' outer s, or in no orbital, as between the atoms. Most metals' empty p shells aren't projected on, so their neighbours' counts and shares take in part of that weight.", "The d shell of Y is wide enough to take in part of the neighbours' states, so its weight in the filled states and at the Fermi level can be too high.", "These states are calculated without spin–orbit coupling, which would split Pt 5d."], "values": {"filled_shells": {"Y 4d": {"electrons_per_atom": 2.0, "centre_eV": -2.53, "lower_mark_eV": -6.5, "upper_mark_eV": -0.2}, "Pt 5d": {"electrons_per_atom": 9.0, "centre_eV": -4.01, "lower_mark_eV": -5.4, "upper_mark_eV": -2.3}, "Al 3p": {"electrons_per_atom": 2.2, "centre_eV": -3.64, "lower_mark_eV": -7.8, "upper_mark_eV": -0.5}, "Si 3p": {"electrons_per_atom": 2.9, "centre_eV": -4.05, "lower_mark_eV": -7.3, "upper_mark_eV": -1.1}}, "states_at_the_fermi_level_per_eV_per_atom": 0.55, "mean_states_per_eV_per_atom_in_ranges_from_the_fermi_level": {"−1.5 to 0 eV": 0.45, "−0.3 to 0 eV": 0.55, "0 to 0.3 eV": 0.44, "0 to 1.5 eV": 0.35}, "shares_at_the_fermi_level_percent": {"Al 3p": 35, "Y 4d": 33, "Pt 5d": 13, "Si 3p": 4, "the rest": 14}, "states_at_the_fermi_level_per_eV_per_atom_of_its_element": {"Y 4d": 0.93, "Pt 5d": 0.25, "Al 3p": 0.48, "Si 3p": 0.23}}, "structure": {"cell": {"a": 4.154, "c": 10.542}, "sites": [["Y", "2g", 0, 0.5, 0.2491], ["Pt", "1a", 0, 0, 0], ["Pt", "2g", 0, 0.5, 0.634], ["Al", "1c", 0.5, 0.5, 0.5], ["Al", "1d", 0, 0, 0.5], ["Al", "2g", 0, 0.5, 0.8633], ["Si", "1b", 0.5, 0.5, 0]], "relaxed_in": "r²SCAN", "starting_structure": "a calculated one from the Alexandria database"}, "ground_state": {"method": "r²SCAN", "program": "our DFT code", "energy_above_hull_meV_per_atom": 96, "magnetic_order": "none"}, "notes_on_the_results": {"notes": ["Within 1.5 eV of the Fermi level the density of states, per eV and atom and averaged over about 0.1 eV, is highest (0.57) at −0.05 eV. Within 1.5 eV of the Fermi level it is lowest (0.28) at +1.15 eV."]}, "run_times": {"this_property": ["Our DFT code, r²SCAN single point with density of states (10 atoms, 324 k-points, 1,792-point k-mesh for the density of states): 20 s on 16 vCPUs (AMD EPYC)."]}}